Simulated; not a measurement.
{"formula": "Sr7Ca2Al3O12F3", "space_group": "P1", "property": "Bader charges", "method": {"name": "r²SCAN, with Bader's analysis of the density", "program": "our DFT code", "known_error": "In our tests on over 100 crystals, our DFT code's and VASP's mean charges of an element differed by 0.01 e in the median, and by about 0.3 e at most, in perchlorates, where our DFT code's match a calculation with all the electrons."}, "notes": ["Sites are numbered by element in the order of the structure's list, and are given only where an element's atoms differ by 0.05 e or more.", "A Bader charge is not an oxidation state: in a salt it's usually smaller, and in an alloy it also counts how the atoms share the space.", "Our own script averages the atoms' charges, and gives any maximum of the density on a bond between two like atoms of a non-metal or metalloid to those atoms.", "The remaining notes are on the crystal's structure and ground state.", "The gap in r²SCAN is typically 20 to 30% too narrow, by our tests."], "values": {"mean_charges_e": {"Sr": 1.6, "Ca": 1.59, "Al": 2.53, "O": -1.62, "F": -0.87}, "charges_of_unlike_sites_e": {"Sr1": 1.63, "Sr2": 1.63, "Sr3": 1.58, "Sr4": 1.58, "Sr5": 1.63, "Sr6": 1.63, "Sr7": 1.58, "Sr8": 1.58, "Sr9": 1.58, "Sr10": 1.63, "Sr11": 1.63, "Sr12": 1.58, "Sr13": 1.58, "Sr14": 1.58}, "mean_basin_volumes_Å3": {"Sr": 15.7, "Ca": 11.6, "Al": 3.5, "O": 15.6, "F": 12.6}}, "structure": {"cell": {"a": 6.671, "b": 7.239, "c": 17.315, "alpha": 82.13, "beta": 89.27, "gamma": 63.03}, "sites": [["Sr", "1a", 0, 0, 0], ["Sr", "1a", 0.0033, 1.0014, 0.4964], ["Sr", "1a", 0.1072, 0.442, 0.0276], ["Sr", "1a", 0.221, 0.8863, 0.8055], ["Sr", "1a", 0.337, 0.3307, 0.3297], ["Sr", "1a", 0.3342, 0.3339, 0.8315], ["Sr", "1a", 0.4459, 0.7768, 0.358], ["Sr", "1a", 0.444, 0.4407, 0.5262], ["Sr", "1a", 0.5578, 0.2179, 0.1382], ["Sr", "1a", 0.6667, 0.6641, 0.1654], ["Sr", "1a", 0.668, 0.6681, 0.6638], ["Sr", "1a", 0.7754, 0.1101, 0.6928], ["Sr", "1a", 0.7732, 0.7744, 0.8617], ["Sr", "1a", 0.8913, 0.554, 0.4701], ["Ca", "1a", 0.1123, 0.1105, 0.1928], ["Ca", "1a", 0.2172, 0.2167, 0.64], ["Ca", "1a", 0.5495, 0.5474, 0.9739], ["Ca", "1a", 0.8892, 0.8853, 0.304], ["Al", "1a", 0.1675, 0.6636, 0.1655], ["Al", "1a", 0.1661, 0.666, 0.6651], ["Al", "1a", 0.4945, 0.997, 0.0012], ["Al", "1a", 0.5018, 0.9984, 0.4974], ["Al", "1a", 0.8317, 0.3314, 0.8323], ["Al", "1a", 0.8392, 0.3328, 0.3296], ["O", "1a", 0.0005, 0.708, 0.7475], ["O", "1a", 0.0439, 0.6204, 0.5846], ["O", "1a", 0.0958, 0.1, 0.3404], ["O", "1a", 0.14, 0.4273, 0.1797], ["O", "1a", 0.1959, 0.9009, 0.6504], ["O", "1a", 0.2412, 0.2276, 0.4844], ["O", "1a", 0.288, 0.7074, 0.2467], ["O", "1a", 0.3274, 0.0408, 0.0839], ["O", "1a", 0.3327, 0.6223, 0.082], ["O", "1a", 0.3736, 0.9513, 0.9204], ["O", "1a", 0.4215, 0.4316, 0.6792], ["O", "1a", 0.4745, 0.7651, 0.511], ["O", "1a", 0.5265, 0.2308, 0.9857], ["O", "1a", 0.5711, 0.5607, 0.8207], ["O", "1a", 0.6172, 0.0394, 0.5808], ["O", "1a", 0.6695, 0.9595, 0.4143], ["O", "1a", 0.6768, 0.3704, 0.4129], ["O", "1a", 0.7187, 0.2872, 0.2488], ["O", "1a", 0.7505, 0.763, 0.0156], ["O", "1a", 0.8031, 0.0988, 0.8454], ["O", "1a", 0.8642, 0.5701, 0.3161], ["O", "1a", 0.9119, 0.8974, 0.1543], ["O", "1a", 0.9487, 0.3716, 0.9155], ["O", "1a", 0.9991, 0.2923, 0.7491], ["F", "1a", 0.1615, 0.6719, 0.4123], ["F", "1a", 0.1725, 0.6598, 0.9174], ["F", "1a", 0.4912, 0.0031, 0.7469], ["F", "1a", 0.5032, 0.9979, 0.2485], ["F", "1a", 0.8319, 0.3295, 0.082], ["F", "1a", 0.8427, 0.3284, 0.5831]], "relaxed_in": "r²SCAN", "starting_structure": "a calculated one from the Materials Project"}, "ground_state": {"method": "r²SCAN", "program": "our DFT code", "energy_above_hull_meV_per_atom": 11, "magnetic_order": "none"}, "run_times": {"this_property": ["Our DFT code, r²SCAN single point with Bader charges (54 atoms, 60 k-points): 71 s on 16 vCPUs (AMD EPYC)."]}}